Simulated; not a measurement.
{"material": "amorphous SiO₂/largely crystalline HfO₂ with an oxide layer of 50% Tb and 50% Zr", "family": "dipole layers between amorphous silica and largely crystalline hafnia", "design": {"dopant": "Zr", "codopant": "Tb", "share": 50}, "added_cations_1e14_per_cm2": {"Tb": 3.63, "Zr": 3.63}, "method": "Learned potentials made this structure. NEP89 quenched the two films, and PET-MAD relaxed them, and then, with every mass set to 25 u, melted the middle of the stack at 5000 K, held it at 3200 K for 4.5 ps, cooled it to 1400 K in 9 ps and then to 100 K, and relaxed it. r²SCAN in our DFT code at 500 eV (PAW, Γ point, dipole correction) then relaxed it for up to 12 steps, towards 0.12 eV/Å. Atoms tagged 0 stayed where the potentials put them, and those tagged 2 moved as one body. The undoped stacks' and crystalline oxides' values were calculated beforehand in our DFT code, with the same PAW files. A threshold shift is the vacuum step of a blank, which is the same stack with a layer of HfO₂, less this stack's. The learned potential is poor for open 4f shells, so it melted Y in place of Tb, and only the DFT relaxation tells the two apart. There Tb is trivalent, with its 4f electrons held in the core, so their levels are left out of the gap.", "check_against_measurements": "This method missed its check: for six elements, differences between mean shifts were 0.32 V off, where 0.25 was allowed and predicting no change gives 0.44. That supports a large change's direction, and not its size. The other quantities are unchecked. No measured shift was compared for Tb. No measured shift was compared for Zr.", "limits": "There is no silicon channel, gate metal or fixed charge, and the layer was put at the interface by hand. The potentials have no explicit long-range electrostatics. PET-MAD's energies favour large dipoles more than r²SCAN's do, so it probably exaggerates differences between layers. The slab's free faces can set its gap. The melt's height is fixed by an assumed volume for each oxide, which the added thickness mostly repeats.", "note": "This is one small glass. Its step scatters from glass to glass by 0.6 to 1.2 V, depending on the layer, so only the mean of many is a prediction. A state's shares are as our DFT code divides it among the atoms, and another division would give other shares.", "caution": "Some of these results are doubtful; see the notes after them.", "zero_of_the_shifts": "The blank only adds HfO₂ to HfO₂, which should shift nothing, yet its vacuum step lies 0.26 ± 0.05 V from that of the stack with no layer, for an unknown cause. So the zero of these shifts is unsure by about that much, and those from the blank were mostly more negative than the measured ones.", "threshold_shift_of_all_cells_V": {"mean": -0.348, "standard_error": 0.06, "cells": 125, "mean_from_the_stack_with_no_layer": -0.085}, "r2SCAN": {"vacuum_step_hafnia_less_silica_eV": -1.378, "slab_gap_eV": 3.938, "highest_filled_state_shares": {"Si": 0.0, "O": 0.95, "Hf": 0.05, "Zr": 0.0, "Tb": 0.0}, "lowest_empty_state_shares": {"Si": 0.0, "O": 0.39, "Hf": 0.18, "Zr": 0.37, "Tb": 0.07}, "threshold_shift_V": -0.165, "largest_force_left_eV_per_angstrom": 0.046, "dopants": {"Tb": {"effective_coordination_number": 5.27, "oxygen_bond_angstrom": 2.254, "share_of_its_oxygens_on_Si": 0.47, "share_of_its_oxygens_on_Hf": 0.59}, "Zr": {"effective_coordination_number": 5.41, "oxygen_bond_angstrom": 2.112, "share_of_its_oxygens_on_Si": 0.16, "share_of_its_oxygens_on_Hf": 0.74}}, "Si_O_Si_bridges": 41, "oxygens_on_one_Si": 14, "O_O_bonds": 0}, "structure_from_the_learned_potentials": {"cell_angstrom": [10.5, 10.5, 29.0], "elements": "Si O Si Si Si O O O O Si O O Si O O O O O Si O O Si O O Si Si O Si O Si O O O O Si O O Si O Si O O O Si Si O Si Si Si O Si O O O Si O O O O O O O O Si O O O O O Si O O Hf O Hf O O O O O O Hf O O O Hf Hf O Hf O O Hf Hf Hf O O Hf O Hf O O Hf Hf Hf O Hf O O O Hf O O Hf Hf Hf O O O O O O Hf O O Hf O O O O O O O O O O Hf O O Hf Hf O O O O O Zr O O Tb O O Tb O O O O O O O O Zr Tb Tb O Zr Zr", "tags": "0000100111000100000111001101100111011011100001101100001110011011110010002212121222122121222221112111211221222211221221211221112222211111121111111111111111111111111111", "positions_angstrom": [[8.664, 9.329, 6.137], [10.185, 8.838, 6.076], [7.684, 6.596, 5.99], [7.259, 2.282, 8.416], [7.974, 7.05, 11.24], [2.057, 10.131, 6.058], [5.978, 1.662, 7.622], [0.907, 6.122, 12.298], [8.455, 3.27, 19.353], [2.743, 2.348, 9.001], [9.453, 3.037, 5.143], [3.985, 9.291, 7.533], [4.941, 5.082, 6.163], [9.789, 10.066, 9.621], [10.035, 4.465, 7.392], [1.264, 8.725, 8.122], [8.048, 9.364, 7.657], [1.68, 3.224, 8.19], [7.469, 8.053, 8.457], [1.091, 9.105, 15.644], [3.977, 7.274, 9.806], [1.097, 10.467, 16.488], [6.226, 5.941, 5.647], [8.746, 0.332, 5.527], [5.189, 4.254, 9.034], [4.818, 6.447, 10.964], [8.416, 2.32, 7.301], [8.46, 0.246, 10.308], [4.162, 3.048, 9.04], [5.539, 1.998, 6.077], [4.389, 0.881, 5.806], [2.662, 8.8, 12.974], [1.623, 9.701, 10.632], [7.019, 10.004, 10.037], [3.386, 0.126, 6.848], [0.303, 2.96, 12.3], [0.606, 4.99, 9.849], [2.026, 5.938, 6.011], [8.43, 7.801, 12.575], [5.716, 10.264, 11.002], [6.715, 3.72, 8.946], [6.88, 1.986, 5.154], [7.811, 8.13, 5.389], [4.512, 8.522, 8.835], [0.859, 4.606, 8.306], [8.102, 1.684, 9.664], [1.735, 2.345, 12.023], [1.22, 8.806, 6.5], [0.175, 6.171, 10.858], [4.864, 4.928, 10.455], [9.922, 4.499, 5.763], [8.8, 5.603, 5.368], [1.813, 5.718, 7.612], [5.887, 7.891, 8.316], [1.587, 9.788, 12.255], [0.408, 3.417, 17.596], [8.22, 7.816, 9.855], [4.932, 5.23, 7.767], [3.539, 5.602, 5.545], [2.136, 2.135, 10.473], [2.016, 0.827, 12.664], [0.9, 5.006, 5.247], [4.582, 9.639, 10.032], [0.574, 9.054, 9.577], [0.246, 7.581, 10.149], [6.402, 6.77, 11.201], [4.967, 3.49, 5.853], [1.839, 7.519, 5.758], [0.24, 9.18, 12.945], [8.409, 1.913, 5.73], [7.998, 6.759, 7.605], [3.024, 1.074, 8.091], [6.169, 5.282, 22.331], [7.281, 3.532, 22.04], [10.221, 0.047, 19.599], [10.002, 0.03, 21.843], [6.753, 8.355, 14.782], [7.612, 1.783, 23.854], [9.58, 3.671, 15.18], [4.803, 1.78, 23.806], [10.001, 3.525, 21.839], [3.505, 0.03, 23.429], [3.01, 2.771, 18.839], [2.033, 0.029, 22.037], [7.282, 0.034, 22.041], [1.258, 6.99, 19.302], [0.917, 1.779, 22.32], [1.268, 6.475, 17.384], [0.919, 8.78, 22.322], [2.361, 8.781, 23.852], [2.36, 1.782, 23.846], [8.757, 3.53, 23.427], [0.919, 5.278, 22.321], [7.471, 4.87, 18.739], [6.45, 6.838, 18.297], [5.897, 8.745, 20.212], [6.17, 8.784, 22.329], [8.768, 7.119, 16.393], [4.958, 6.991, 19.684], [1.086, 5.228, 20.206], [4.753, 0.032, 21.846], [9.328, 1.805, 15.935], [10.346, 3.672, 19.536], [8.756, 0.032, 23.429], [7.614, 5.281, 23.857], [4.311, 10.301, 16.626], [10.055, 1.781, 23.799], [4.803, 5.281, 23.805], [2.031, 7.03, 22.039], [6.167, 1.783, 22.33], [5.808, 1.876, 20.211], [1.09, 1.444, 15.733], [3.506, 7.029, 23.431], [3.503, 3.53, 23.43], [6.425, 0.081, 19.603], [10.0, 7.029, 21.839], [4.803, 8.779, 23.802], [5.214, 5.624, 15.773], [2.36, 5.28, 23.851], [7.425, 2.146, 16.223], [9.454, 5.553, 18.662], [8.759, 7.03, 23.43], [7.613, 8.786, 23.856], [8.337, 10.496, 19.425], [4.598, 3.54, 19.658], [10.301, 0.231, 17.491], [4.752, 7.03, 21.846], [10.055, 5.278, 23.796], [4.752, 3.53, 21.847], [2.032, 3.532, 22.034], [10.055, 8.775, 23.798], [2.82, 4.42, 16.078], [5.898, 3.611, 18.161], [3.981, 5.373, 18.66], [0.537, 1.787, 20.113], [1.158, 7.742, 14.147], [0.109, 6.121, 14.762], [7.281, 7.033, 22.046], [5.932, 3.384, 16.135], [2.361, 2.719, 16.979], [0.616, 8.784, 20.003], [5.836, 10.451, 17.79], [8.92, 0.348, 14.735], [6.012, 5.224, 20.248], [3.122, 7.636, 19.033], [9.836, 5.45, 16.564], [2.463, 0.103, 17.382], [8.544, 0.268, 11.914], [4.406, 1.583, 13.31], [9.06, 5.766, 11.263], [4.27, 2.009, 16.375], [4.645, 8.295, 13.934], [5.326, 3.357, 14.193], [5.3, 1.245, 11.437], [4.253, 6.496, 12.476], [2.878, 3.181, 12.849], [2.877, 6.858, 14.824], [6.025, 9.497, 12.454], [4.468, 8.18, 16.507], [7.613, 4.895, 16.683], [8.046, 9.561, 13.429], [3.744, 4.902, 13.957], [9.975, 4.624, 13.25], [4.419, 10.363, 14.673], [3.365, 6.383, 16.883], [6.801, 6.995, 16.3]]}, "structure_after_r2SCAN": {"cell_angstrom": [10.5, 10.5, 29.0], "elements": "Si O Si Si Si O O O O Si O O Si O O O O O Si O O Si O O Si Si O Si O Si O O O O Si O O Si O Si O O O Si Si O Si Si Si O Si O O O Si O O O O O O O O Si O O O O O Si O O Hf O Hf O O O O O O Hf O O O Hf Hf O Hf O O Hf Hf Hf O O Hf O Hf O O Hf Hf Hf O Hf O O O Hf O O Hf Hf Hf O O O O O O Hf O O Hf O O O O O O O O O O Hf O O Hf Hf O O O O O Zr O O Tb O O Tb O O O O O O O O Zr Tb Tb O Zr Zr", "tags": "0000100111000100000111001101100111011011100001101100001110011011110010002212121222122121222221112111211221222211221221211221112222211111121111111111111111111111111111", "positions_angstrom": [[8.664, 9.329, 6.137], [10.185, 8.838, 6.076], [7.684, 6.596, 5.99], [7.259, 2.282, 8.416], [7.926, 7.034, 11.217], [2.057, 10.131, 6.058], [5.978, 1.662, 7.622], [0.814, 6.137, 12.268], [8.181, 3.298, 19.18], [2.74, 2.344, 8.994], [9.453, 3.037, 5.143], [3.985, 9.291, 7.533], [4.941, 5.082, 6.163], [9.756, 10.079, 9.554], [10.035, 4.465, 7.392], [1.264, 8.725, 8.122], [8.048, 9.364, 7.657], [1.68, 3.224, 8.19], [7.469, 8.053, 8.457], [0.893, 9.096, 15.553], [3.947, 7.257, 9.747], [0.879, 10.488, 16.346], [6.226, 5.941, 5.647], [8.746, 0.332, 5.527], [5.178, 4.239, 9.023], [4.777, 6.435, 10.905], [8.416, 2.32, 7.301], [8.43, 0.24, 10.26], [4.168, 3.022, 9.029], [5.539, 1.998, 6.077], [4.389, 0.881, 5.806], [2.505, 8.78, 12.922], [1.562, 9.732, 10.605], [6.969, 10.052, 9.953], [3.386, 0.126, 6.848], [0.2, 2.941, 12.209], [0.619, 4.994, 9.846], [2.026, 5.938, 6.011], [8.35, 7.692, 12.61], [5.693, 10.283, 10.957], [6.713, 3.724, 8.943], [6.88, 1.986, 5.154], [7.811, 8.13, 5.389], [4.512, 8.522, 8.835], [0.859, 4.606, 8.306], [8.104, 1.71, 9.672], [1.642, 2.328, 11.982], [1.22, 8.806, 6.5], [0.132, 6.185, 10.806], [4.813, 4.904, 10.441], [9.922, 4.499, 5.763], [8.8, 5.603, 5.368], [1.813, 5.718, 7.612], [5.887, 7.891, 8.316], [1.465, 9.8, 12.221], [0.122, 3.4, 17.416], [8.184, 7.875, 9.879], [4.932, 5.23, 7.767], [3.539, 5.602, 5.545], [2.12, 2.11, 10.455], [1.894, 0.825, 12.649], [0.9, 5.006, 5.247], [4.541, 9.625, 10.036], [0.539, 9.07, 9.545], [0.199, 7.598, 10.112], [6.365, 6.724, 11.133], [4.967, 3.49, 5.853], [1.839, 7.519, 5.758], [0.095, 9.194, 12.868], [8.409, 1.913, 5.73], [7.998, 6.759, 7.605], [3.024, 1.074, 8.091], [5.802, 5.348, 22.155], [6.914, 3.598, 21.865], [9.935, 0.084, 19.449], [9.635, 0.096, 21.667], [6.612, 8.398, 14.717], [7.244, 1.849, 23.679], [9.334, 3.683, 15.057], [4.435, 1.846, 23.631], [9.634, 3.591, 21.663], [3.138, 0.096, 23.254], [2.741, 2.818, 18.643], [1.666, 0.095, 21.862], [6.915, 0.1, 21.866], [0.948, 7.024, 19.148], [0.55, 1.845, 22.144], [1.012, 6.466, 17.245], [0.552, 8.846, 22.147], [1.994, 8.847, 23.677], [1.993, 1.848, 23.67], [8.39, 3.596, 23.252], [0.552, 5.344, 22.145], [7.207, 4.914, 18.608], [6.228, 6.894, 18.176], [5.576, 8.819, 20.037], [5.803, 8.85, 22.153], [8.584, 7.119, 16.271], [4.682, 7.059, 19.516], [0.8, 5.267, 20.038], [4.386, 0.098, 21.671], [9.128, 1.836, 15.867], [10.071, 3.702, 19.362], [8.389, 0.098, 23.254], [7.246, 5.347, 23.681], [4.09, 10.346, 16.478], [9.688, 1.847, 23.624], [4.436, 5.347, 23.63], [1.664, 7.096, 21.863], [5.8, 1.849, 22.154], [5.485, 1.932, 20.04], [0.861, 1.447, 15.558], [3.138, 7.095, 23.255], [3.136, 3.596, 23.254], [6.154, 0.15, 19.457], [9.633, 7.095, 21.663], [4.436, 8.845, 23.627], [5.003, 5.711, 15.636], [1.993, 5.346, 23.676], [7.219, 2.176, 16.128], [9.196, 5.579, 18.53], [8.392, 7.096, 23.255], [7.246, 8.852, 23.681], [8.058, 10.554, 19.235], [4.306, 3.596, 19.489], [10.088, 0.261, 17.354], [4.385, 7.096, 21.67], [9.688, 5.344, 23.62], [4.385, 3.596, 21.672], [1.665, 3.598, 21.859], [9.688, 8.841, 23.623], [2.593, 4.446, 15.933], [5.64, 3.661, 18.021], [3.73, 5.415, 18.481], [0.235, 1.831, 19.954], [0.966, 7.712, 14.039], [-0.073, 6.083, 14.657], [6.914, 7.099, 21.87], [5.766, 3.442, 16.011], [2.14, 2.727, 16.78], [0.313, 8.824, 19.849], [5.604, 10.537, 17.64], [8.719, 0.361, 14.682], [5.708, 5.285, 20.083], [2.822, 7.645, 18.87], [9.624, 5.431, 16.421], [2.247, 0.187, 17.23], [8.508, 0.206, 11.861], [4.352, 1.634, 13.255], [9.012, 5.762, 11.14], [4.047, 2.056, 16.148], [4.495, 8.289, 13.875], [5.265, 3.454, 14.055], [5.302, 1.266, 11.395], [4.181, 6.53, 12.394], [2.766, 3.176, 12.804], [2.676, 6.865, 14.703], [5.995, 9.477, 12.377], [4.216, 8.245, 16.384], [7.374, 4.92, 16.553], [7.943, 9.526, 13.383], [3.59, 4.936, 13.842], [9.778, 4.592, 13.124], [4.295, 10.372, 14.543], [3.105, 6.426, 16.75], [6.621, 7.025, 16.196]]}, "notes_on_the_results": {"known_limit": "Where our DFT code holds a lanthanide's 4f shell in the core, it uses pslibrary's PAW files with an added f projector. That projector was set by agreement with VASP, so a repeat in VASP isn't wholly independent. "}, "run_times": ["melt and quench of 2 cells with the learned potential PET-MAD, 64 runs (166 atoms): 2,493 to 5,575 s each on 4 vCPUs (AMD EPYC, Intel Xeon).", "r²SCAN relaxation in our DFT code, 127 runs (166 atoms): 112 to 939 s each on 16 vCPUs (AMD EPYC, Intel Xeon).", "HSE06 single point in our DFT code, 4 runs (166 atoms): 434 to 899 s each on 16 vCPUs (AMD EPYC, Intel Xeon)."]}